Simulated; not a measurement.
{"formula": "Zr4PdZn", "space_group": "P4/mmm", "property": "optical response and colour of a metal", "method": {"name": "r²SCAN", "program": "dft", "known_error": "In our tests on 21 metals, its reflectance near 633 nm missed the measured one by 4 percentage points in the median, but by 19 to 28 in copper, TiN and AuAl₂, and in an earlier test by 38 in VN."}, "notes": ["The spectrum is that of independent particles, without local fields or spin–orbit coupling. The free electrons' damping isn't calculated, but taken as 0.1 eV. The transitions between bands are smeared by 0.1 eV, and their lifetimes, which would smooth peaks and dips, are left out.", "A reflectance is a flat surface's at normal incidence, and the colour is that of its mirror reflection in daylight. They and ε are means over polarisations. The film is free-standing and has that mean ε, and the sunlight is AM1.5G. The sphere is far smaller than the wavelength, and a value for a range is a mean over photon energy.", "The lowest plasmon is taken as the first energy at which ε₁ rises through zero with an ε₂ under 2, or under 5 if that zero is sharp. The strongest peak of energy loss can lie far higher. Over 8 eV ε₁ often grazes zero, so the plasmon can be many eV wide, and another zero could have counted. Its energy hasn't been tested against measurement."], "values": {"unscreened_plasma_energy_of_free_electrons_eV": 3.66, "least_unscreened_plasma_energy_over_polarisations_eV": 3.07, "polarisation_of_plasmon_and_onset": "across c", "lowest_plasmon_eV": 15.28, "interband_onset_eV": null, "reflectance_percent": {"450 nm": 62, "550 nm": 60, "633 nm": 59, "650 nm": 60}, "permittivity_at_633_nm": {"ε1": -1.2, "ε2": 25}, "interband_ε2": {"0.5 eV": 50, "0.75 eV": 44, "1 eV": 38, "1.25 eV": 32, "1.5 eV": 30, "2 eV": 25, "3 eV": 13, "5 eV": 9.9}, "plasmonic_quality_−ε1/ε2_at_633_nm": 0.05, "colour_CIELAB": {"L*": 81, "a*": 0, "b*": -2, "C*": 2}, "sunlight_absorbed_by_an_opaque_piece_percent": 40, "daylight_through_a_10_nm_film_percent": 17, "width_of_hyperbolic_range_eV": 0.0, "absorption_of_a_small_sphere_in_water_um2_per_um3": {"400 to 700 nm": 13, "700 to 1350 nm": 4.2}, "mean_interband_ε2_from_800_to_2500_nm": 38}, "structure": {"cell": {"a": 3.312, "c": 11.019}, "sites": [["Zr", "2g", 0, 0, 0.3439], ["Zr", "2h", 0.5, 0.5, 0.1565], ["Pd", "1a", 0, 0, 0], ["Zn", "1d", 0.5, 0.5, 0.5]], "relaxed_in": "r²SCAN", "starting_structure": "a guess, made by putting other elements into another crystal's structure, and relaxing or resizing it with learned potentials"}, "ground_state": {"method": "r²SCAN", "program": "dft", "energy_above_hull_meV_per_atom": 0, "magnetic_order": "none"}, "notes_on_the_results": {"notes": ["The free electrons' plasma energy is 3.66 eV (3.9 across c and 3.1 along c). The plasmon is given for light polarised across c, where the crystal conducts best. That polarisation's ε₁ first rises through zero at 0.77 eV, but with an ε₂ of 38 that is too damped to count as a plasmon. The lowest zero that is sharp, or has little loss, is the plasmon at 15.28 eV.", "Up to 8 eV, the mean ε₂ of the transitions between bands has a local peak of 13 at 4.6 eV. For light polarised across c, the ε₂ of the transitions between bands is already over 1 at 0.3 eV, the lowest energy that is looked at, so no onset is given. A clear window, in which it stays under 1 just above the plasmon, is looked for only where the plasmon lies under 5 eV.", "At 633 nm, by axis, ε is 1.8 + 27i across c and −7.2 + 22i along c. Depending on the polarisation, it reflects 57% across c and 62% along c, a contrast of 5 points.", "The absorption of a small sphere of it in water has no strong, clear peak between 0.5 and 5 eV, but rises to 54 μm² per μm³ by 5 eV. The sphere's plasmon needs ε₁ near −3.5 and a small ε₂.", "From 0.77 eV to 1.47 eV, ε₁ is negative for one polarisation and positive for another, and that is the widest of several such stretches. But to count as hyperbolic it has to be larger in size than ε₂ in both, and no such range is 0.05 eV wide. Within that stretch it comes nearest at 1.16 eV, where ε is 4.8 + 32i across c and −3.8 + 41i along c."]}, "run_times": {"this_property": ["r²SCAN single point with independent-particle optics (6 atoms, 486 k-points, 61 empty bands, k·p interpolation between the k-points): 7.7 min on 4 vCPUs (AMD EPYC)."]}}